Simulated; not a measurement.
{"formula": "WSi2", "space_group": "P6_222", "property": "Bader charges", "method": {"name": "r²SCAN, with Bader's analysis of the density", "program": "our DFT code", "known_error": "In our tests on over 100 crystals, our DFT code's and VASP's mean charges of an element differed by 0.01 e in the median, and by about 0.3 e at most, in perchlorates, where our DFT code's match a calculation with all the electrons."}, "notes": ["A Bader charge is not an oxidation state: in a salt it's usually smaller, and in an alloy it also counts how the atoms share the space.", "Our own script averages the atoms' charges, and gives any maximum of the density on a bond between two like atoms of a non-metal or metalloid to those atoms.", "The values leave out spin–orbit coupling.", "The remaining notes are on the crystal's structure and ground state.", "A real form can lie above another if it is made at high pressure or temperature. DFT can also misrank two forms, as r²SCAN puts rutile above anatase, and hcp Co above bcc.", "In an intermetallic compound, boride, carbide or silicide of a transition metal, the gap in r²SCAN can be too wide as well as too narrow."], "values": {"mean_charges_e": {"W": 0.13, "Si": -0.06}, "mean_basin_volumes_Å3": {"W": 15.1, "Si": 12.5}}, "structure": {"cell": {"a": 4.579, "c": 6.609}, "sites": [["W", "3c", 0.5, 0, 0], ["Si", "6i", 0.1636, 0.3272, 0]], "relaxed_in": "r²SCAN", "starting_structure": "a calculated one from the Materials Project"}, "ground_state": {"method": "r²SCAN", "program": "our DFT code", "energy_above_hull_meV_per_atom": 72, "magnetic_order": "none"}, "notes_on_the_results": {"notes": ["The remaining notes are on the crystal's structure and ground state.", "The crystal lies 72 meV per atom above another structure of this formula, a measured one (COD 1532195) in space group I4/mmm."]}, "run_times": {"this_property": ["Our DFT code, r²SCAN single point with Bader charges (9 atoms, 384 k-points): 14 s on 4 vCPUs (AMD EPYC)."]}}